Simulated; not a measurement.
{"formula": "BaIrBi2", "space_group": "Cmcm", "property": "electric field gradients and quadrupole couplings", "method": {"name": "r²SCAN+rVV10", "program": "dft", "known_error": "These runs use's own PAW data, which differ from the ground state's."}, "notes": ["Spin–orbit coupling is left out, which can move the gradients at and beside Ir and Bi. In our tests it moved some heavy elements' by next to nothing, and Bi's in Bi₂Se₃ by over half."], "caution": "Some of these results are doubtful; see the notes after them.", "structure": {"cell": {"a": 4.971, "b": 19.22, "c": 4.973}, "sites": [["Ba", "4c", 0, 0.1098, 0.25], ["Ir", "4c", 0, 0.3122, 0.25], ["Bi", "4c", 0, 0.4503, 0.25], ["Bi", "4c", 0, 0.7502, 0.25]], "relaxed_in": "r²SCAN+rVV10", "starting_structure": "a calculated one from the Alexandria database"}, "values": {"sites": {"Ba": {"Vzz_1e21_V_per_m2": -2.36, "asymmetry": 0.98, "isotope": "137Ba", "quadrupole_coupling_size_MHz": 13.4, "highest_NQR_line_MHz": 7.73}, "Ir": {"Vzz_1e21_V_per_m2": -2.89, "asymmetry": 0.83, "isotope": "191Ir", "quadrupole_coupling_size_MHz": 57.1, "highest_NQR_line_MHz": 31.7}, "Bi1": {"Vzz_1e21_V_per_m2": 53.1, "asymmetry": 0.94, "Vzz_axis": "along c", "isotope": "209Bi", "quadrupole_coupling_size_MHz": 542, "highest_NQR_line_MHz": 83.5}, "Bi2": {"Vzz_1e21_V_per_m2": -23.9, "asymmetry": 0.04, "Vzz_axis": "along b", "isotope": "209Bi", "quadrupole_coupling_size_MHz": 244, "highest_NQR_line_MHz": 40.7}}}, "ground_state": {"method": "r²SCAN+rVV10", "program": "dft", "energy_above_hull_meV_per_atom": 93, "magnetic_order": "none"}, "notes_on_the_results": {"notes": ["The gradients are for atoms at rest. Vzz is the tensor's principal value of largest size. A coupling is the size of eQVzz/h, for the isotope's tabulated quadrupole moment Q (Stone, IAEA, INDC(NDS)-0833, 2021, and for Bi arXiv:2503.19488). A site's number counts its element's sites in the structure's order.", "By Löwdin's projections in the DFT code, Bi1's p orbital along the axis of Vzz holds 0.98 electrons, and the two across it 1.20 each on average; Bi2's p orbital along the axis of Vzz holds 1.18 electrons, and the two across it 1.02 each on average. These counts move charge from anions to cations, so they compare only between sites with like neighbours, and to about 0.03 electron. In our tests such counts followed large changes of a gradient, but not always those of about 10%.", "The gradient at Ir is less sure than the known error says.", "At Ba and Ir, a coarser mesh of k-points may change the gradient by up to a quarter, or by 0.04 × 10²¹ V/m² where it is small.", "Where the asymmetry is near 1, Vzz's sign and axis say little."]}, "run_times": {"this_property": ["r²SCAN+rVV10 single point with electric field gradients (8 atoms, 1,944 k-points): 3.5 min on 4 vCPUs (Intel Xeon).", "r²SCAN+rVV10 single point with electric field gradients on a coarser k-mesh as a check (8 atoms, 800 k-points): 67 s on 4 vCPUs (Intel Xeon).", "r²SCAN+rVV10 single point (8 atoms, 384 k-points): 16 s on 16 vCPUs (AMD EPYC).", "Together these used 23 vCPU-minutes."]}}